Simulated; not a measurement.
{"formula": "La6Bi3TeSe2", "space_group": "C2/m", "property": "orbital make-up of the electronic states", "method": {"name": "r²SCAN+rVV10, with Löwdin's projections of the states", "program": "our DFT code", "known_error": "In our tests on 61 crystals, our DFT code and VASP agreed within 0.05 eV on a centre and 1 point on a share nine times in ten, but another choice of orbitals often changes a share by 10 to 60% of itself, and typically moves a centre by 0.1 eV, or by 0.3 for an early metal's d and 0.7 for a metal's p."}, "notes": ["Our DFT code projects the states on free atoms' orbitals, made orthogonal by Löwdin's method, and our own script averages over energy, so counts and shares are approximate.", "A shell's centre is the mean energy of the middle 80% of its filled states, over all its element's atoms, and its marks are the means around their 10% and 90% points. Its count includes its share of the bonds, so a formally empty shell has one too.", "Energies are from the Fermi level, and states are counted down to −12 eV, or −17 for La 5d, Bi 6s, Bi 6p, Te 5s, Te 5p and Se 4p. A shell may have gaps between its marks, so its centre is a mean and needn't be a level. Weight in a distant band can pull a mark far out, and the centre too.", "Densities of states are of both spins, and are converged to about 5%, except beside narrow peaks and in dips. Those at the Fermi level are averaged over about 0.1 eV, so beside a steep edge they take in its tail.", "The rest of the states lies in shells that aren't named, such as most elements' outer s, or in no orbital, as between the atoms. Most metals' empty p shells aren't projected on, so their neighbours' counts and shares take in part of that weight.", "The d shell of La is wide enough to take in part of the neighbours' states, so its weight in the filled states and at the Fermi level can be too high.", "The f shell of La is empty in the free atom, so its count is mixed in from other states, and its weight in the filled states and at the Fermi level depends much on the projection.", "These states are calculated without spin–orbit coupling, which would split Bi 6p, Se 4p and Te 5p."], "values": {"filled_shells": {"La 5d": {"electrons_per_atom": 2.0, "centre_eV": null, "lower_mark_eV": null, "upper_mark_eV": -0.4}, "La 4f": {"electrons_per_atom": 0.2, "centre_eV": -1.93, "lower_mark_eV": -4.3, "upper_mark_eV": -0.2}, "Bi 6s": {"electrons_per_atom": 1.5, "centre_eV": -10.8, "lower_mark_eV": -10.9, "upper_mark_eV": -10.7}, "Bi 6p": {"electrons_per_atom": 3.6, "centre_eV": -2.27, "lower_mark_eV": -3.2, "upper_mark_eV": -1.6}, "Te 5s": {"electrons_per_atom": 1.6, "centre_eV": -12.16, "lower_mark_eV": -12.2, "upper_mark_eV": -11.9}, "Te 5p": {"electrons_per_atom": 4.4, "centre_eV": -3.96, "lower_mark_eV": -4.6, "upper_mark_eV": -2.8}, "Se 4p": {"electrons_per_atom": 4.5, "centre_eV": -4.32, "lower_mark_eV": -4.8, "upper_mark_eV": -3.5}}, "states_at_the_fermi_level_per_eV_per_atom": 0.44, "mean_states_per_eV_per_atom_in_ranges_from_the_fermi_level": {"−1.5 to 0 eV": 0.2, "−0.3 to 0 eV": 0.41, "0 to 0.3 eV": 0.48, "0 to 1.5 eV": 1.46}, "shares_at_the_fermi_level_percent": {"La 5d": 71, "La 4f": 14, "Bi 6p": 6, "Se 4p": 2, "Te 5p": 1, "the rest": 5}, "states_at_the_fermi_level_per_eV_per_atom_of_its_element": {"La 5d": 0.63, "La 4f": 0.13, "Bi 6s": 0.002, "Bi 6p": 0.1, "Te 5s": 0.005, "Te 5p": 0.061, "Se 4p": 0.044}}, "structure": {"cell": {"a": 19.745, "b": 4.554, "c": 9.058, "beta": 102.8}, "sites": [["La", "4i", 0.1691, 0, 0.5964], ["La", "4i", 0.1707, 0, 0.0751], ["La", "4i", 0.4942, 0, 0.2458], ["Bi", "2a", 0, 0, 0], ["Bi", "4i", 0.3363, 0, 0.6672], ["Te", "2c", 0, 0, 0.5], ["Se", "4i", 0.332, 0, 0.1653]], "relaxed_in": "r²SCAN+rVV10", "starting_structure": "a calculated one from the Alexandria database"}, "ground_state": {"method": "r²SCAN+rVV10", "program": "our DFT code", "energy_above_hull_meV_per_atom": 32, "magnetic_order": "none"}, "notes_on_the_results": {"notes": ["Part of La 5d lies far down, among the s bands, which pull its lower mark down to −8.0 eV, and can pull its centre too, which comes out at −2.76 eV, so neither is given as a value.", "Within 1.5 eV of the Fermi level the density of states, per eV and atom and averaged over about 0.1 eV, is highest (8.98) at the upper end of that range. Within 1.5 eV of the Fermi level it is lowest (0.034) at −1.10 eV."]}, "run_times": {"this_property": ["Our DFT code, r²SCAN+rVV10 single point with density of states (12 atoms, 256 k-points, 1,800-point k-mesh for the density of states): 2.7 min on 16 vCPUs (AMD EPYC)."]}}